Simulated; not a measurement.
{"formula": "Rb4Cd3Br10", "space_group": "I4/mmm", "property": "electric field gradients and quadrupole couplings", "method": {"name": "r²SCAN+rVV10", "program": "dft", "known_error": "In our tests on 74 crystals, 83 quadrupole couplings of various elements lay typically 10% from the measured ones, and within 25% four times in five, though small ones can be far off."}, "notes": ["The gradients are for atoms at rest. Vzz is the tensor's principal value of largest size. A coupling is the size of eQVzz/h, for the isotope's tabulated quadrupole moment Q (Stone, IAEA, INDC(NDS)-0833, 2021). A site's number counts its element's sites in the structure's order.", "The remaining notes are on the crystal's structure and ground state.", "The gap of a halide in r²SCAN+rVV10 is typically 25 to 35% too narrow, by our tests."], "values": {"sites": {"Rb1": {"Vzz_1e21_V_per_m2": -1.54, "asymmetry": 0.0, "isotope": "87Rb", "quadrupole_coupling_size_MHz": 4.96, "highest_NQR_line_MHz": 2.48}, "Rb2": {"Vzz_1e21_V_per_m2": 0.34, "asymmetry": 0.0, "isotope": "87Rb", "quadrupole_coupling_size_MHz": 1.08, "highest_NQR_line_MHz": 0.541}, "Cd1": {"Vzz_1e21_V_per_m2": -0.94, "asymmetry": 0.0}, "Cd2": {"Vzz_1e21_V_per_m2": -2.27, "asymmetry": 0.0}, "Br1": {"Vzz_1e21_V_per_m2": 25.6, "asymmetry": 0.05, "Vzz_axis": "at right angles to c (towards a neighbouring Cd)", "isotope": "79Br", "quadrupole_coupling_size_MHz": 191, "highest_NQR_line_MHz": 95.6}, "Br2": {"Vzz_1e21_V_per_m2": 26.1, "asymmetry": 0.0, "Vzz_axis": "along c (towards a neighbouring Cd)", "isotope": "79Br", "quadrupole_coupling_size_MHz": 195, "highest_NQR_line_MHz": 97.6}, "Br3": {"Vzz_1e21_V_per_m2": 17.9, "asymmetry": 0.0, "Vzz_axis": "along c (towards a neighbouring Cd)", "isotope": "79Br", "quadrupole_coupling_size_MHz": 134, "highest_NQR_line_MHz": 66.8}, "Br4": {"Vzz_1e21_V_per_m2": 24.5, "asymmetry": 0.07, "Vzz_axis": "at right angles to c (towards a neighbouring Cd)", "isotope": "79Br", "quadrupole_coupling_size_MHz": 183, "highest_NQR_line_MHz": 91.5}}}, "structure": {"cell": {"a": 5.461, "c": 38.403}, "sites": [["Rb", "4e", 0, 0, 0.3019], ["Rb", "4e", 0, 0, 0.4321], ["Cd", "2a", 0, 0, 0], ["Cd", "4e", 0, 0, 0.1442], ["Br", "4c", 0, 0.5, 0], ["Br", "4e", 0, 0, 0.071], ["Br", "4e", 0, 0, 0.2139], ["Br", "8g", 0, 0.5, 0.1383]], "relaxed_in": "r²SCAN+rVV10", "starting_structure": "a calculated one from the Alexandria database"}, "ground_state": {"method": "r²SCAN+rVV10", "program": "dft", "energy_above_hull_meV_per_atom": 37, "magnetic_order": "none"}, "notes_on_the_results": {"notes": ["By Löwdin's projections, Br1's p orbital along the axis of Vzz holds 1.79 electrons, and the two across it 1.96 each on average; Br2's p orbital along the axis of Vzz holds 1.79 electrons, and the two across it 1.96 each on average; Br4's p orbital along the axis of Vzz holds 1.79 electrons, and the two across it 1.95 each on average. These counts move charge from anions to cations, so they compare only between sites with like neighbours, and to about 0.03 electron. In our tests an imbalance of under 0.2 electron followed the gradient poorly."]}, "run_times": {"this_property": ["r²SCAN+rVV10 single point with electric field gradients (17 atoms, 81 k-points): 47 s on 4 vCPUs (Intel Xeon).", "r²SCAN+rVV10 single point (17 atoms, 81 k-points): 61 s on 4 vCPUs (Intel Xeon).", "Together these used 7.2 vCPU-minutes."]}}